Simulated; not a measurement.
{"formula": "SrIrSn2", "space_group": "Cmcm", "property": "plasma frequency and Fermi velocity", "method": {"name": "r²SCAN", "program": "The DFT code and BoltzTraP2 26.3.1", "known_error": "In our tests on 28 metals, its plasma frequencies missed the measured ones by 13% in the median and were mostly too high, most of all in the magnets Fe and FeSn, at 1.7 and 2.6 times the measured."}, "notes": ["BoltzTraP2 interpolated the bands from 3336 irreducible k-points. The sums over the Fermi surface are at 300 K, without spin–orbit coupling. The plasma frequency is Drude's, unscreened. All electrons are taken to have one mean free path λ, which isn't calculated. Correlations that make electrons heavier are left out."], "structure": {"cell": {"a": 4.369, "b": 11.645, "c": 7.658}, "sites": [["Sr", "4c", 0, 0.0599, 0.25], ["Ir", "4c", 0, 0.7849, 0.25], ["Sn", "8f", 0, 0.344, 0.0501]], "relaxed_in": "r²SCAN", "starting_structure": "a calculated one from the Alexandria database"}, "values": {"plasma_frequency_eV": 4.12, "rms_fermi_velocity_1e5_m_per_s": 6.07, "resistivity_times_mean_free_path_1e-16_ohm_m2": 18.7, "lowest_plasma_frequency_eV": 3.27, "highest_plasma_frequency_eV": 4.64, "resistivity_times_mean_free_path_along_best_axis_1e-16_ohm_m2": 15.6, "resistivity_times_mean_free_path_along_worst_axis_1e-16_ohm_m2": 29.3}, "ground_state": {"method": "r²SCAN", "program": "dft", "energy_above_hull_meV_per_atom": 0, "magnetic_order": "none"}, "notes_on_the_results": {"notes": ["The plasma frequency is 4.64 eV along a, 4.34 along c and 3.27 along b, with a root mean square of 4.12. On their own k-mesh, these sums have 0.43 states per eV and atom at the Fermi level.", "The resistivity times λ is 15.6 × 10⁻¹⁶ Ω m² along a, 16.0 along c and 29.3 along b, with a harmonic mean of 18.7."]}, "run_times": {"this_property": ["r²SCAN single point with band energies (8 atoms, 240 k-points, bands at 83 k-points): 23 s on 4 vCPUs (AMD EPYC).", "r²SCAN single point with band energies, 9 runs (8 atoms, 240 k-points): from 10 s (bands at 201 k-points) to 38 s (bands at 1,668 k-points) on 16 vCPUs (AMD EPYC), summing to 3.3 min.", "BoltzTraP2, band interpolation and Boltzmann transport, 4 runs (8 atoms, 5 bands): from 4 s (83 irreducible k-points) to 12 s (1,224 irreducible k-points) on 4 vCPUs (Intel Xeon), summing to 27 s.", "BoltzTraP2, band interpolation and Boltzmann transport (8 atoms, 5 bands, 3,336 irreducible k-points): 36 s on 32 vCPUs (Intel Xeon).", "Together these used 75 vCPU-minutes."]}}